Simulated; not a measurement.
{"formula": "LaMg6Sn6", "space_group": "Immm", "property": "plasma frequency and Fermi velocity", "method": {"name": "r²SCAN", "program": "The DFT code and BoltzTraP2 26.3.1", "known_error": "In our tests on 28 metals, its plasma frequencies missed the measured ones by 13% in the median and were mostly too high, most of all in the magnets Fe and FeSn, at 1.7 and 2.6 times the measured."}, "notes": ["BoltzTraP2 interpolated the bands from 2178 irreducible k-points. The sums over the Fermi surface are at 300 K, without spin–orbit coupling. The plasma frequency is Drude's, unscreened. All electrons are taken to have one mean free path λ, which isn't calculated. Correlations that make electrons heavier are left out.", "The remaining notes are on the crystal's structure and ground state.", "r²SCAN puts grey tin, the reference for Sn, about 0.1 eV per atom too far below white tin, the metal (against the real difference in Mehl et al., arXiv:2010.07168). So a metal's formation energy can be about 0.1 eV too high for each Sn atom, as our fit to measured intermetallics also finds, with a wide scatter. That changes its energy above the hull only where elemental Sn is a competing phase."], "structure": {"cell": {"a": 6.343, "b": 9.353, "c": 10.949}, "sites": [["La", "2a", 0, 0, 0], ["Mg", "4h", 0, 0.216, 0.5], ["Mg", "8k", 0.25, 0.25, 0.25], ["Sn", "4g", 0, 0.3469, 0], ["Sn", "4i", 0, 0, 0.3057], ["Sn", "4j", 0.5, 0, 0.142]], "relaxed_in": "r²SCAN", "starting_structure": "a calculated one from the Alexandria database"}, "values": {"plasma_frequency_eV": 3.35, "rms_fermi_velocity_1e5_m_per_s": 5.83, "resistivity_times_mean_free_path_1e-16_ohm_m2": 27.3, "lowest_plasma_frequency_eV": 2.79, "highest_plasma_frequency_eV": 3.96, "resistivity_times_mean_free_path_along_best_axis_1e-16_ohm_m2": 20.2, "resistivity_times_mean_free_path_along_worst_axis_1e-16_ohm_m2": 36.2}, "ground_state": {"method": "r²SCAN", "program": "dft", "energy_above_hull_meV_per_atom": 108, "magnetic_order": "none"}, "notes_on_the_results": {"notes": ["The plasma frequency is 3.96 eV along a, 3.19 along c and 2.79 along b, with a root mean square of 3.35. On their own k-mesh, these sums have 0.32 states per eV and atom at the Fermi level.", "The resistivity times λ is 20.2 × 10⁻¹⁶ Ω m² along a, 30.4 along c and 36.2 along b, with a harmonic mean of 27.3."]}, "run_times": {"this_property": ["r²SCAN single point with band energies, 10 runs (13 atoms, 144 k-points): from 6 s (bands at 51 k-points) to 58 s (bands at 320 k-points) on 16 vCPUs, summing to 5.3 min.", "BoltzTraP2, band interpolation and Boltzmann transport, 5 runs (13 atoms, 7 bands): from 4 s (51 irreducible k-points) to 37 s (2,178 irreducible k-points) on 4 vCPUs (AMD EPYC), summing to 58 s.", "Together these used 89 vCPU-minutes."]}}